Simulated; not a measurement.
{"formula": "EuCo2Al9", "space_group": "P6/mmm", "property": "barrier to an atom's migration", "of": {"atom": "Al", "mechanism": "interstitial", "path": "the easiest"}, "method": {"name": "r²SCAN in a supercell, on paths from nudged elastic bands in the learned potential PET-OMat", "program": "The DFT code, with UPET 0.3.1 and ASE 3.30 for the paths", "known_error": ""}, "notes": ["The barrier is the least energy, above the lowest form of one isolated interstitial, at which the hops that were found join into an endless path. The energy to make the interstitial, its binding to other defects, and zero-point motion are left out.", "The supercell has 72 atoms and repeats every 11.0 Å, with the crystal's lattice held. The interstitial is neutral, since the crystal is a metal.", "The potential's own figures, the hops' lengths and the size corrections come from structures that the learned potential PET-OMat relaxed and DFT didn't. The potential was trained on PBE.", "Each energy has its own size correction, for the strain between the defect and its periodic copies, which the potential finds in a cell of 288 atoms.", "PET-OMat takes no spins as input, and learned mostly from parallel ones.", "An element's sites are numbered in the order in which the structure lists them.", "The search follows a limited number of forms and hops, and can miss a lower path.", "Fixed settings of the search for hops, unless a run says otherwise: BFGS relaxes the defect's forms to 0.015 eV/Å or for 150 steps, whichever comes first. Each hop is first relaxed halfway along, in up to 5 of the roomiest ways past the atoms in between. Only hops that may bear on a barrier, and a few more, get a band, by one of those ways. Another way gets one only if its middle lies below that band's top, so a lower way can be missed. A band starts with 5 to 9 images between its ends, and has springs of 1 eV/Å² and the improved tangent. FIRE moves it to 0.3 eV/Å or for 25 steps, and then, with its top image climbing and looser limits for the others, to 0.04 eV/Å or for 80 steps. A band that passes a resting place is split there. A top image that hasn't settled is then moved on its own, by BFGS. A hop is given up if its ends relax to other places, if over 0.12 eV/Å is left on its top image, or if an atom jumps over 2.2 Å between images. In a larger cell BFGS relaxes each form and saddle to 0.01 eV/Å or for 110 steps, with a saddle kept from moving along its unstable mode, or along its band if none is found. It counts as lost there if its fastest atom's distance to one of its 4 nearest neighbours changes by over 0.3 Å. Any band still running 120 minutes into the search is stopped, and so is any relaxation at 180 minutes.", "Fixed settings of the denser bands in PET-OMat: up to 12 hops that still have no saddle, and may decide the easiest path or the barrier that was asked for, get such bands from two starts, and keep the lower. Those have 7 to 35 images between their ends, whatever number the run has set, and springs of 5 eV/Å². FIRE moves them whole for up to 250 steps, and only then do their top images climb, by BFGS. They are given up 220 minutes into the search, and in this potential the search's other two limits on time are 180 minutes longer than usual.", "Fixed settings of DFT's correction of a hop: it takes up to 10 quasi-Newton steps, which start from the potential's force constants and move no atom over 0.2 Å. They end once the next is predicted to change the energy by under 0.02 eV, or 0.06 after the last that is allowed, and that change is added. A saddle whose first forces reach 0.15 eV/Å (rms) is also tested by a step off it, if any step is left.", "The remaining notes are on the crystal's structure and ground state.", "r²SCAN puts Eu's filled 4f levels too high, which narrows the gap of a compound of divalent Eu or closes it, and its volume can be 5% too small.", "r²SCAN can choose the wrong magnetic order in a metal."], "caution": "The crystal's structure or ground state is in some doubt; see the notes after the results.", "structure": {"cell": {"a": 7.818, "c": 3.882}, "sites": [["Eu", "1a", 0, 0, 0], ["Co", "2c", "1/3", "2/3", 0], ["Al", "3f", 0.5, 0, 0], ["Al", "6m", 0.2141, 0.4282, 0.5]], "relaxed_in": "r²SCAN", "starting_structure": "a measured one from the Crystallography Open Database"}, "values": {"barrier_eV": 0.51, "path_crosses_the_crystal": "in the ab plane", "hops_calculated_in_DFT": [{"between": "two like forms of the interstitial", "atoms_move_by_Å": [2.67, 1.23, 1.23], "saddle_above_the_lowest_form_eV": 0.51}], "neighbours_of_the_atom_that_moves_farthest": {"at_the_limiting_saddle": "4 Al at 2.44 to 2.73 Å and 1 Co at 2.59 Å", "nearest_other_atom_there": "Eu at 2.79 Å"}, "size_correction_in_the_barrier_eV": 0.0, "by_the_learned_potential_alone": {"barrier_eV": 0.5, "energies_along_the_limiting_hop_without_size_correction_eV": [0.0, 0.11, 0.36, 0.51, 0.38, 0.13, 0.0], "limiting_hop_bows_by_Å": 0.4}}, "ground_state": {"method": "r²SCAN", "program": "dft", "energy_above_hull_meV_per_atom": 0, "magnetic_order": "ferromagnetic", "kind_of_order_is_decided_in_this_method": false}, "notes_on_the_results": {"notes": ["As the potential relaxes it, without DFT, the interstitial is a pair of Al atoms 2.47 Å apart, in place of one on a site of Al1.", "For the interstitial, DFT's energy is that of a structure which the potential relaxed and DFT didn't, since DFT's forces on it were already small.", "The supercell's net moment is 43.3 μB with the interstitial at rest, and 42.0 at the saddle. Each was started from one pattern of spins, and other states of the spins or orbitals, which weren't searched, could shift the barrier.", "On the potential's interstitial and saddle, r²SCAN found forces of 0.07 eV/Å (rms). Relaxing the saddle in r²SCAN moved atoms by up to 0.07 Å. That took 1 step for the saddle.", "Of 8 candidate hops, the potential has a finished band for 5. The search dropped 1 of the 8 beforehand, for lying over about 5 eV halfway or for sliding to another resting place. With no correction for the cell's size, it has the limiting hop's top at 0.51 eV. The lowest hops that this calculation left to the potential are one in which 4 atoms move together, by 2.44, 2.41, 1.23 and 1.23 Å, with its top at 0.97 eV; one in which 4 atoms move together, by 2.44, 2.42, 1.23 and 1.23 Å, at 0.97 eV. Those with no finished band include one in which 3 atoms move, by 3.88, 1.23 and 1.23 Å, whose roughly relaxed middle lies at 2.68 eV.", "Joining hops into one network in all three directions takes 1.06 eV, by a calculation that rests partly on structures which only the potential relaxed.", "In the supercell the potential has 0.51 eV for the saddle that limits its own easiest path, and on the same structures, with no atom moved, a second potential, MACE-MPA-0, has 0.51 eV.", "The remaining notes are on the crystal's structure and ground state.", "The magnetic order is undecided, since the lowest states are too close to rank with confidence."]}, "run_times": {"this_property": ["The learned potential PET-OMat, relaxations and nudged elastic bands for an interstitial's hops, then single points of the smaller cell in MACE-MPA-0 (73 atoms, at least 5 paths, minima and saddles relaxed again with 289 atoms): 9.0 min on 16 vCPUs (AMD EPYC).", "The learned potential PET-OMat, finite-difference Hessian to precondition DFT's steps, 2 runs (73 atoms): 46 to 52 s each on 4 vCPUs (AMD EPYC).", "r²SCAN single point, 3 runs (73 atoms, 50 k-points, spin-polarised): 98 s to 2.1 min each on 16 vCPUs (AMD EPYC), summing to 5.6 min.", "Together these used 4.0 vCPU-hours."]}}